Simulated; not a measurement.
{"material": "amorphous SiO₂/largely crystalline HfO₂ with an oxide layer of 75% P and 25% Pa", "family": "dipole layers between amorphous silica and largely crystalline hafnia", "design": {"dopant": "P", "codopant": "Pa", "share": 25}, "added_cations_1e14_per_cm2": {"P": 5.44, "Pa": 1.81}, "method": "Learned potentials made this structure. NEP89 quenched the two films, and PET-MAD relaxed them, and then, with every mass set to 25 u, melted the middle of the stack at 5000 K, held it at 3200 K for 4.5 ps, cooled it to 1400 K in 9 ps and then to 100 K, and relaxed it. r²SCAN at 500 eV (PAW, Γ point, dipole correction) then relaxed it for up to 12 steps, towards 0.12 eV/Å. Atoms tagged 0 stayed where the potentials put them, and those tagged 2 moved as one body. The undoped stacks' and crystalline oxides' values were calculated beforehand in the DFT code, with the same PAW files. A threshold shift is the vacuum step of a blank, which is the same stack with a layer of HfO₂, less this stack's. In trials with P alone, no chain of bonds joined the silica to the hafnia in 3 of 16 cells. The shift of such a cell is that of two separate faces with the oxide between them, and not of a bonded gate stack.", "check_against_measurements": "This method missed its check: for six elements, differences between mean shifts were 0.32 V off, where 0.25 was allowed and predicting no change gives 0.44. That supports a large change's direction, and not its size. The other quantities are unchecked. No measured shift was compared for P. No measured shift was compared for Pa.", "limits": "There is no silicon channel, gate metal or fixed charge, and the layer was put at the interface by hand. The potentials have no explicit long-range electrostatics. PET-MAD's energies favour large dipoles more than r²SCAN's do, so it probably exaggerates differences between layers. The slab's free faces can set its gap. The melt's height is fixed by an assumed volume for each oxide, which the added thickness mostly repeats.", "note": "This is one small glass. Its step scatters from glass to glass by 0.6 to 1.2 V, depending on the layer, so only the mean of many is a prediction. A state's shares are as the DFT code divides it among the atoms, and another division would give other shares.", "zero_of_the_shifts": "The blank only adds HfO₂ to HfO₂, which should shift nothing, yet its vacuum step lies 0.26 ± 0.05 V from that of the stack with no layer, for an unknown cause. So the zero of these shifts is unsure by about that much, and those from the blank were mostly more negative than the measured ones.", "threshold_shift_of_all_cells_V": {"mean": -0.594, "standard_error": 0.094, "cells": 126, "mean_from_the_stack_with_no_layer": -0.326}, "left_out_of_the_mean_because": "the gap was under 0.2 eV", "r2SCAN": {"vacuum_step_hafnia_less_silica_eV": -0.422, "slab_gap_eV": 0.035, "highest_filled_state_shares": {"Si": 0.0, "O": 0.95, "Hf": 0.04, "Pa": 0.01, "P": 0.0}, "lowest_empty_state_shares": {"Si": 0.0, "O": 0.92, "Hf": 0.03, "Pa": 0.05, "P": 0.01}, "threshold_shift_V": -0.738, "largest_force_left_eV_per_angstrom": 0.085, "dopants": {"P": {"effective_coordination_number": 3.58, "oxygen_bond_angstrom": 1.535, "share_of_its_oxygens_on_Si": 0.1, "share_of_its_oxygens_on_Hf": 0.55}, "Pa": {"effective_coordination_number": 3.9, "oxygen_bond_angstrom": 2.107, "share_of_its_oxygens_on_Si": 0.0, "share_of_its_oxygens_on_Hf": 0.44}}, "Si_O_Si_bridges": 47, "oxygens_on_one_Si": 2, "O_O_bonds": 0}, "structure_from_the_learned_potentials": {"cell_angstrom": [10.5, 10.5, 31.0], "elements": "Si Si O O Si O Si O Si Si O O O O O O Si O O Si O O Si O O O O O Si O O O O Si O O Si Si O O Si O Si Si O O Si Si O O O O O O Si O O O O O O O Si O O Si O Si Si O O Si O O O O O O Hf O Hf O O O Hf O O O O O O O Hf O O Hf O O O Hf O Hf Hf Hf Hf O Hf O Hf Hf O Hf O O O O O Hf O O Hf Hf O O Hf Hf O O O O O O O O O Hf Hf O O O Hf O Hf Hf Pa O O O O O O P O P O O O O O O O O P Pa O P O O P P O O", "tags": "0101000011100001110111100100111111100110000111000101011000111001111011102221111221112111112212221111212212212112212121122121211112111222112111121111111111111111111111111111", "positions_angstrom": [[4.026, 0.804, 6.361], [8.081, 3.723, 12.04], [7.85, 9.579, 5.515], [7.743, 6.703, 10.12], [6.425, 9.243, 6.273], [7.815, 1.216, 8.729], [9.622, 6.257, 6.19], [5.628, 2.714, 9.008], [4.831, 7.858, 11.117], [2.802, 2.524, 10.8], [1.3, 5.46, 11.858], [0.784, 2.546, 5.67], [5.471, 4.987, 5.721], [0.204, 5.222, 5.49], [9.85, 6.064, 7.809], [5.374, 7.703, 9.578], [6.874, 2.03, 9.781], [1.882, 10.06, 9.915], [6.724, 6.075, 7.782], [6.388, 6.465, 9.282], [10.429, 4.366, 9.924], [3.488, 6.96, 11.22], [0.468, 4.126, 11.456], [9.876, 7.841, 5.843], [8.093, 5.905, 5.681], [4.562, 9.422, 11.443], [2.8, 4.302, 5.609], [1.184, 4.244, 7.683], [7.555, 6.794, 11.74], [6.16, 0.932, 10.737], [1.554, 6.302, 9.383], [2.272, 2.038, 9.361], [7.305, 2.636, 12.923], [4.748, 4.041, 9.289], [5.67, 5.175, 9.923], [3.598, 0.368, 7.894], [8.024, 10.09, 8.638], [1.924, 6.644, 10.948], [6.024, 7.3, 12.094], [4.524, 2.376, 6.205], [1.084, 0.961, 5.973], [5.212, 10.276, 5.889], [9.383, 9.387, 6.085], [8.725, 9.508, 11.66], [9.673, 3.713, 12.278], [3.652, 3.848, 10.461], [1.238, 4.073, 6.071], [2.177, 0.593, 8.683], [4.113, 4.438, 7.862], [5.574, 0.666, 13.244], [6.049, 7.687, 5.874], [1.161, 7.997, 11.36], [2.629, 0.649, 5.493], [8.154, 9.517, 10.133], [7.122, 1.13, 13.465], [6.734, 9.429, 7.875], [9.28, 9.691, 7.69], [1.032, 0.646, 7.561], [7.732, 3.182, 10.521], [1.508, 2.888, 11.677], [3.698, 1.416, 11.537], [10.432, 10.447, 5.392], [4.257, 4.004, 6.305], [8.007, 0.036, 12.651], [7.655, 5.278, 12.291], [1.234, 9.584, 11.334], [10.232, 10.094, 11.537], [0.467, 5.274, 8.703], [4.985, 0.458, 11.754], [8.581, 7.972, 12.21], [8.482, 6.261, 14.864], [6.55, 6.152, 6.188], [5.332, 9.768, 24.796], [7.798, 8.349, 23.454], [2.782, 9.892, 24.909], [9.697, 1.079, 20.05], [3.12, 8.134, 16.125], [0.139, 1.157, 22.999], [3.526, 1.212, 17.228], [10.305, 9.92, 24.952], [9.634, 1.345, 24.6], [7.577, 1.117, 15.014], [0.078, 8.242, 22.968], [9.592, 8.914, 20.24], [9.401, 4.683, 24.467], [1.3, 6.84, 15.087], [6.966, 1.452, 19.273], [0.117, 7.288, 18.544], [5.19, 5.111, 22.707], [0.149, 4.68, 22.945], [2.894, 6.549, 24.837], [7.822, 4.497, 23.283], [5.728, 1.702, 20.906], [0.397, 3.008, 24.746], [8.267, 6.375, 24.927], [6.554, 9.953, 23.226], [2.297, 0.35, 18.786], [9.742, 0.961, 16.19], [5.115, 6.428, 20.25], [1.646, 4.236, 17.86], [5.362, 1.293, 22.991], [4.79, 8.486, 20.497], [4.037, 8.231, 24.348], [1.727, 3.004, 23.22], [6.145, 2.86, 17.929], [2.55, 8.258, 22.934], [1.438, 9.955, 23.303], [0.905, 6.578, 21.182], [4.089, 1.045, 24.6], [8.079, 10.201, 19.692], [3.033, 8.284, 19.624], [9.459, 8.024, 24.504], [0.207, 6.435, 24.808], [5.244, 8.273, 22.543], [2.627, 4.796, 22.993], [2.381, 2.768, 16.877], [5.614, 1.735, 25.608], [4.159, 4.666, 20.807], [8.254, 5.619, 19.429], [8.484, 2.955, 25.308], [6.763, 6.323, 23.41], [7.731, 4.359, 21.152], [7.873, 0.865, 23.878], [2.754, 4.594, 19.496], [4.156, 4.932, 24.502], [9.685, 6.922, 20.391], [3.884, 2.741, 21.397], [6.988, 2.725, 22.062], [0.388, 9.812, 17.614], [3.313, 3.009, 24.671], [1.566, 10.084, 21.161], [6.604, 8.531, 19.515], [5.562, 8.297, 15.347], [5.385, 6.761, 24.784], [2.567, 1.14, 23.079], [1.52, 6.459, 23.239], [6.565, 6.472, 18.706], [4.406, 10.489, 20.856], [5.845, 4.288, 25.288], [5.96, 3.888, 20.042], [2.777, 1.125, 20.546], [8.033, 6.355, 21.732], [1.253, 9.088, 19.388], [6.674, 2.802, 24.369], [6.319, 6.078, 15.405], [9.29, 3.052, 14.904], [6.142, 4.394, 14.716], [8.364, 9.99, 17.676], [1.168, 2.462, 21.037], [3.825, 6.14, 14.785], [2.043, 10.098, 12.703], [2.698, 6.625, 15.66], [5.012, 7.36, 17.523], [9.62, 10.009, 16.813], [4.551, 9.851, 17.141], [5.139, 2.07, 16.516], [7.672, 7.028, 17.113], [9.549, 8.97, 15.7], [2.598, 5.797, 16.939], [4.363, 1.935, 18.983], [6.081, 4.873, 17.506], [6.954, 10.457, 21.335], [1.6, 0.406, 14.034], [9.789, 6.751, 16.404], [2.698, 0.395, 15.036], [10.371, 2.44, 20.137], [10.421, 4.95, 16.996], [0.333, 2.916, 18.781], [4.626, 8.473, 16.548], [8.637, 2.063, 15.752], [9.426, 3.474, 20.755], [7.939, 2.545, 17.013]]}, "structure_after_r2SCAN": {"cell_angstrom": [10.5, 10.5, 31.0], "elements": "Si Si O O Si O Si O Si Si O O O O O O Si O O Si O O Si O O O O O Si O O O O Si O O Si Si O O Si O Si Si O O Si Si O O O O O O Si O O O O O O O Si O O Si O Si Si O O Si O O O O O O Hf O Hf O O O Hf O O O O O O O Hf O O Hf O O O Hf O Hf Hf Hf Hf O Hf O Hf Hf O Hf O O O O O Hf O O Hf Hf O O Hf Hf O O O O O O O O O Hf Hf O O O Hf O Hf Hf Pa O O O O O O P O P O O O O O O O O P Pa O P O O P P O O", "tags": "0101000011100001110111100100111111100110000111000101011000111001111011102221111221112111112212221111212212212112212121122121211112111222112111121111111111111111111111111111", "positions_angstrom": [[4.026, 0.804, 6.361], [8.066, 3.712, 12.049], [7.85, 9.579, 5.515], [7.719, 6.707, 10.132], [6.425, 9.243, 6.273], [7.815, 1.216, 8.729], [9.622, 6.257, 6.19], [5.628, 2.714, 9.008], [4.799, 7.846, 11.084], [2.774, 2.53, 10.788], [1.27, 5.464, 11.868], [0.784, 2.546, 5.67], [5.471, 4.987, 5.721], [0.204, 5.222, 5.49], [9.85, 6.064, 7.809], [5.342, 7.683, 9.553], [6.861, 2.014, 9.774], [1.869, 10.053, 9.906], [6.724, 6.075, 7.782], [6.377, 6.455, 9.279], [10.409, 4.376, 9.932], [3.465, 6.942, 11.224], [0.443, 4.127, 11.461], [9.876, 7.841, 5.843], [8.093, 5.905, 5.681], [4.514, 9.408, 11.4], [2.8, 4.302, 5.609], [1.184, 4.244, 7.683], [7.514, 6.785, 11.751], [6.133, 0.914, 10.716], [1.552, 6.296, 9.386], [2.245, 2.042, 9.352], [7.335, 2.63, 12.987], [4.742, 4.035, 9.289], [5.667, 5.165, 9.926], [3.598, 0.368, 7.894], [8.024, 10.09, 8.638], [1.902, 6.638, 10.951], [5.98, 7.29, 12.076], [4.524, 2.376, 6.205], [1.084, 0.961, 5.973], [5.212, 10.276, 5.889], [9.383, 9.387, 6.085], [8.673, 9.497, 11.648], [9.66, 3.716, 12.318], [3.636, 3.842, 10.452], [1.238, 4.073, 6.071], [2.177, 0.593, 8.683], [4.113, 4.438, 7.862], [5.516, 0.654, 13.19], [6.049, 7.687, 5.874], [1.14, 7.994, 11.361], [2.629, 0.649, 5.493], [8.093, 9.503, 10.133], [7.051, 1.11, 13.433], [6.734, 9.429, 7.875], [9.28, 9.691, 7.69], [1.032, 0.646, 7.561], [7.724, 3.138, 10.553], [1.48, 2.888, 11.666], [3.647, 1.391, 11.503], [10.432, 10.447, 5.392], [4.257, 4.004, 6.305], [7.984, 0.037, 12.657], [7.638, 5.263, 12.27], [1.183, 9.578, 11.299], [10.176, 10.079, 11.475], [0.467, 5.274, 8.703], [4.935, 0.443, 11.699], [8.536, 7.971, 12.22], [7.855, 6.128, 14.896], [6.55, 6.152, 6.188], [4.536, 9.367, 24.796], [7.001, 7.948, 23.453], [1.986, 9.49, 24.909], [9.037, 0.678, 19.893], [2.473, 7.867, 16.194], [-0.659, 0.762, 22.997], [2.875, 0.918, 17.252], [9.509, 9.518, 24.952], [8.837, 0.944, 24.599], [7.338, 1.048, 15.026], [-0.743, 7.798, 22.927], [8.855, 8.536, 20.198], [8.604, 4.281, 24.466], [0.662, 6.6, 15.145], [6.286, 1.105, 19.29], [-0.535, 6.815, 18.692], [4.401, 4.706, 22.711], [-0.647, 4.251, 22.939], [2.097, 6.148, 24.837], [7.026, 4.096, 23.282], [4.959, 1.279, 20.883], [-0.399, 2.607, 24.746], [7.47, 5.973, 24.927], [5.757, 9.552, 23.226], [1.494, -0.015, 18.742], [9.26, 0.687, 16.481], [4.4, 6.049, 20.239], [0.911, 3.972, 17.899], [4.565, 0.891, 22.99], [4.071, 8.1, 20.492], [3.24, 7.83, 24.347], [0.93, 2.603, 23.22], [5.519, 2.544, 17.943], [1.753, 7.857, 22.933], [0.642, 9.553, 23.303], [0.064, 5.982, 21.209], [3.292, 0.644, 24.6], [7.34, 9.839, 19.682], [2.299, 7.894, 19.631], [8.663, 7.623, 24.504], [-0.59, 6.033, 24.808], [4.453, 7.873, 22.539], [1.831, 4.395, 22.992], [1.701, 2.479, 17.009], [4.818, 1.334, 25.608], [3.433, 4.269, 20.809], [7.541, 5.215, 19.487], [7.688, 2.553, 25.308], [5.966, 5.922, 23.409], [6.964, 3.942, 21.164], [7.076, 0.463, 23.878], [2.002, 4.267, 19.531], [3.36, 4.531, 24.501], [8.872, 6.558, 20.48], [3.123, 2.348, 21.363], [6.143, 2.356, 22.073], [-0.415, 9.061, 17.495], [2.517, 2.608, 24.67], [0.806, 9.688, 21.154], [5.909, 8.133, 19.516], [4.903, 8.073, 15.37], [4.589, 6.36, 24.784], [1.77, 0.739, 23.078], [0.724, 6.057, 23.239], [5.879, 6.095, 18.736], [3.636, 10.087, 20.843], [5.049, 3.886, 25.288], [5.232, 3.542, 19.982], [2.009, 0.73, 20.533], [7.257, 5.963, 21.754], [0.54, 8.716, 19.382], [5.878, 2.401, 24.368], [5.681, 5.853, 15.442], [9.126, 2.881, 15.312], [5.684, 4.299, 14.481], [7.639, 9.699, 17.66], [0.409, 2.072, 21.008], [3.207, 5.868, 14.89], [1.928, 10.118, 12.708], [2.054, 6.357, 15.73], [4.407, 7.018, 17.483], [8.88, 9.683, 16.782], [3.915, 9.53, 17.27], [4.504, 1.768, 16.538], [7.101, 6.679, 17.2], [8.678, 8.831, 15.544], [1.906, 5.525, 16.999], [3.691, 1.546, 19.008], [5.446, 4.56, 17.414], [6.194, 10.052, 21.323], [1.268, 0.266, 14.013], [9.147, 6.624, 16.399], [2.257, 0.222, 15.126], [9.614, 2.071, 20.11], [9.725, 4.785, 16.954], [-0.492, 2.746, 18.815], [3.986, 8.196, 16.588], [8.278, 1.879, 15.979], [8.601, 2.946, 20.851], [7.399, 2.329, 17.128]]}, "run_times": ["melt and quench of 2 cells with the learned potential PET-MAD, 64 runs (172 atoms): 2,131 to 17,304 s each on 4 vCPUs (AMD EPYC, Intel Xeon).", "r²SCAN relaxation, 128 runs (172 atoms): 285 to 2,963 s each on 16 vCPUs (AMD EPYC, Intel Xeon).", "HSE06 single point, 4 runs (172 atoms): 396 to 627 s each on 16 vCPUs (AMD EPYC)."]}